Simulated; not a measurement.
{"formula": "C6H8Cu2I2N2", "space_group": "P-1", "property": "orbital make-up of the electronic states", "method": {"name": "r²SCAN+rVV10, with Löwdin's projections of the states", "program": "our DFT code", "known_error": "In our tests on 61 crystals, our DFT code and VASP agreed within 0.05 eV on a centre and 1 point on a share nine times in ten, but another choice of orbitals often changes a share by 10 to 60% of itself, and typically moves a centre by 0.1 eV, or by 0.3 for an early metal's d and 0.7 for a metal's p."}, "notes": ["Our DFT code projects the states on free atoms' orbitals, made orthogonal by Löwdin's method, and our own script averages over energy, so counts and shares are approximate.", "A shell's centre is the mean energy of the middle 80% of its filled states, over all its element's atoms, and its marks are the means around their 10% and 90% points. Its count includes its share of the bonds, so a formally empty shell has one too.", "Energies are from the valence-band top, and states are counted down to −12 eV. A shell may have gaps between its marks, so its centre is a mean and needn't be a level. Weight in a distant band can pull a mark far out, and the centre too.", "The shares of the highest filled and the lowest empty state are means over any states that are degenerate with them. Those within 0.3 eV can differ, since a flatter band nearby can outweigh that state.", "The rest of the states lies in shells that aren't named, such as most elements' outer s, or in no orbital, as between the atoms. Most metals' empty p shells aren't projected on, so their neighbours' counts and shares take in part of that weight.", "These states are calculated without spin–orbit coupling, which would split I 5p.", "The remaining notes are on the crystal's structure and ground state.", "Another structure of this formula may hold other molecules, as an isomer does, and then isn't a form of the same compound.", "r²SCAN binds monovalent Cu in halides too weakly against divalent Cu and the metal, by 0.3 to 0.5 eV for each Cu atom in our tests against measurement. So it makes the real CuCl, CuBr and CuI unstable, and halides with less Cu too stable.", "r²SCAN+rVV10 puts Cu's and Ag's filled d levels too high, so such a compound's gap is typically 0.6 to 1.1 eV too narrow, and can close."], "caution": "Some of these results are doubtful; see the notes after them.", "values": {"filled_shells": {"N 2p": {"electrons_per_atom": 3.7, "centre_eV": -6.38, "lower_mark_eV": -9.8, "upper_mark_eV": -3.0}, "H 1s": {"electrons_per_atom": 0.6, "centre_eV": -7.25, "lower_mark_eV": -10.2, "upper_mark_eV": -4.5}, "Cu 3d": {"electrons_per_atom": 9.8, "centre_eV": -1.28, "lower_mark_eV": -3.2, "upper_mark_eV": -0.3}, "C 2p": {"electrons_per_atom": 2.6, "centre_eV": -6.44, "lower_mark_eV": -9.9, "upper_mark_eV": -3.0}, "I 5p": {"electrons_per_atom": 5.5, "centre_eV": -3.03, "lower_mark_eV": -4.6, "upper_mark_eV": -0.5}}, "shares_within_0.3_eV_of_the_valence_band_top_percent": {"Cu 3d": 66, "I 5p": 24, "N 2p": 6, "C 2p": 1, "the rest": 3}, "shares_within_0.3_eV_of_the_conduction_band_bottom_percent": {"C 2p": 67, "N 2p": 23, "Cu 3d": 2, "H 1s": 1, "I 5p": 1, "the rest": 7}, "shares_of_the_highest_filled_state_percent": {"Cu 3d": 59, "I 5p": 36, "N 2p": 2, "C 2p": 1, "the rest": 2}, "shares_of_the_lowest_empty_state_percent": {"C 2p": 64, "N 2p": 27, "Cu 3d": 2, "I 5p": 1, "H 1s": 1, "the rest": 7}}, "structure": {"cell": {"a": 7.36, "b": 7.482, "c": 9.715, "alpha": 97.41, "beta": 107.79, "gamma": 97.7}, "sites": [["N", "2i", 0.1279, 0.3323, 0.3112], ["N", "2i", 0.3568, 0.9414, 0.1733], ["H", "2i", 0.0553, 0.5346, 0.8306], ["H", "2i", 0.0353, 0.3073, 0.369], ["H", "2i", 0.0933, 0.9997, 0.7751], ["H", "2i", 0.1251, 0.386, 0.1066], ["H", "2i", 0.1976, 0.6806, 0.1199], ["H", "2i", 0.1962, 0.2224, 0.3107], ["H", "2i", 0.3387, 0.2541, 0.953], ["H", "2i", 0.5042, 0.2064, 0.2065], ["Cu", "2i", 0.3438, 0.5554, 0.435], ["Cu", "2i", 0.4917, 0.8998, 0.3788], ["C", "2i", 0.0195, 0.3491, 0.1615], ["C", "2i", 0.1256, 0.8169, 0.933], ["C", "2i", 0.1656, 0.9815, 0.8865], ["C", "2i", 0.2246, 0.8053, 0.0776], ["C", "2i", 0.302, 0.1245, 0.9857], ["C", "2i", 0.3951, 0.0992, 0.1269], ["I", "2i", 0.2008, 0.849, 0.4813], ["I", "2i", 0.3871, 0.4119, 0.686]], "relaxed_in": "r²SCAN+rVV10", "starting_structure": "a measured one from the Crystallography Open Database"}, "ground_state": {"method": "r²SCAN+rVV10", "program": "our DFT code", "energy_above_hull_meV_per_atom": 194, "magnetic_order": "none"}, "notes_on_the_results": {"notes": ["What a shell has below the lowest energy that is counted, as in the 2s bands of N, O and F, is left out, so its count can be short. That limit may run through a band here, so the marks and centres of H 1s may depend on it.", "The remaining notes are on the crystal's structure and ground state.", "Its volume ends 7% smaller than in the measured structure from which it began. The calculation leaves out thermal and zero-point expansion.", "Another structure of this formula, a measured one (COD 7217320) in space group Pcca, lies 11 meV per atom below the crystal."]}, "run_times": {"this_property": ["Our DFT code, r²SCAN+rVV10 single point with density of states (40 atoms, 48 k-points, 384-point k-mesh for the density of states): 2.0 min on 16 vCPUs (AMD EPYC)."]}}